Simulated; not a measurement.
{"formula": "HfZrS3", "space_group": "C2/m", "property": "relaxed structure and formation energy", "method": {"name": "r²SCAN", "program": "dft", "known_error": "On compounds other than oxides and halides in our tests, it missed measured formation enthalpies by 0.06 eV per atom and volumes by 1.6% on average. Its competing phases and elements may have used any of our builds. Put on one zero, their energies agreed within 0.13 meV per atom in nine of ten, but about one magnetic run in fifty ended in another state."}, "notes": ["A learned potential took the relaxation's first steps, and DFT finished it. No distortion of lower symmetry was looked for, except any that an order of spins or orbitals brings, so the crystal may be unstable against one.", "The values with spin–orbit coupling rest on a further run, with no atom moved. All the others leave it out.", "The hull is built from a list of measured and predicted phases of these elements, in the same method. Most of those were relaxed by a learned potential and then loosely by DFT, which in a few left the potential's cell as it was.", "In our tests the cohesive energies of 22 transition metals missed by 0.4 eV per atom on average, and a compound carries its elements' errors in proportion.", "The states at the Fermi level are averaged over about 0.1 eV.", "A label such as Zr1 counts that element's sites, in the structure's order.", "The formation energy is relative to hcp Hf, ω-Zr (lower in r²SCAN than its usual form) and orthorhombic S₈.", "Our list of phases has no other structure of this formula, so none was compared."], "values": {"formation_energy_eV_per_atom": -1.819, "energy_above_hull_meV_per_atom": 8, "cohesive_energy_eV_per_atom": 6.0, "band_gap_eV": 0.0, "states_at_fermi_level_per_eV_per_atom": 0.43, "unenhanced_sommerfeld_coefficient_mJ_per_K2_per_mol_of_atoms": 1.02, "density_g_per_cm3": 6.02, "volume_Å3_per_atom": 20.19, "magnetic_order": "none", "formation_energy_with_spin_orbit_eV_per_atom": -1.816, "band_gap_with_spin_orbit_eV": 0.0, "states_at_fermi_level_with_spin_orbit_per_eV_per_atom": 0.44, "dimensions_of_bonding": 3, "is_polar": false, "nearest_neighbours_Å": {"Hf–S": 2.5, "Zr–S": 2.56}, "neighbours": {"Hf": "6 S (2 at 2.50, 2 at 2.59 and 2 at 2.60 Å) [HfS₆ octahedron, angles 87 to 96°]", "Zr1": "6 S (2 at 2.56 and 4 at 2.62 Å) [ZrS₆ octahedron]", "Zr2": "6 S (4 at 2.56 and 2 at 2.59 Å) [ZrS₆ octahedron]", "S1": "2 Zr at 2.56 and 2.59 Å and 2 Hf at 2.60 Å", "S2": "2 Hf at 2.50 and 2.59 Å and 2 Zr at 2.56 and 2.62 Å"}, "shortest_distances_of_other_pairs_Å": {"Hf–Zr": 3.53, "Hf–Hf": 3.54, "Zr–Zr": 3.63}, "lowest_mixture_of_other_formulas": [{"formula": "HfS2", "space_group": "P-3m1", "share_of_atoms": 0.6, "formation_energy_eV_per_atom": -1.804, "structure_is_from": "the Materials Project"}, {"formula": "ZrS", "space_group": "P-6m2", "share_of_atoms": 0.4, "formation_energy_eV_per_atom": -1.859, "structure_is_by_analogy": true}], "energy_above_that_mixture_meV_per_atom": 8}, "structure": {"cell": {"a": 6.268, "b": 10.824, "c": 6.319, "beta": 109.63}, "sites": [["Hf", "4g", 0, 0.326, 0], ["Zr", "2a", 0, 0, 0], ["Zr", "2d", 0, 0.5, 0.5], ["S", "4i", 0.2513, 0, 0.7542], ["S", "8j", 0.2463, 0.3288, 0.7422]], "relaxed_in": "r²SCAN", "before_relaxation": {"source": "a calculated one, made by putting other elements into a structure from the Materials Project or the Crystallography Open Database and relaxing it with the learned potential PET-OMat", "space_group": "C2/m", "cell": {"a": 6.245, "b": 10.798, "c": 6.357, "beta": 109.45}, "sites": [["Hf", "4g", 0, 0.3269, 0], ["Zr", "2a", 0, 0, 0], ["Zr", "2d", 0, 0.5, 0.5], ["S", "4i", 0.2497, 0, 0.7521], ["S", "8j", 0.2465, 0.3282, 0.7413]]}}, "notes_on_the_results": {"notes": ["Through its 6 S, Hf shares edges with 3 Hf and 5 Zr, and corners with 2 Zr. Through its 6 S, Zr1 shares edges with 6 Hf and 2 Zr, and corners with 2 Zr (Zr–S–Zr 179°). Through its 6 S, Zr2 shares edges with 4 Hf and 2 Zr, and corners with 4 Hf and 2 Zr (Zr–S–Zr 179°).", "No lower state came from starting with parallel or opposed spins."]}, "run_times": {"relaxation_and_ground_state": ["The learned potential PET-MAD, first guess at the structure, which DFT may not use (10 atoms): 13 s on 4 vCPUs (AMD EPYC).", "r²SCAN single point, 10 runs: from 7 s (10 atoms, 192 k-points, light settings) to 2.4 min (20 atoms, 96 k-points, spin-polarised, light settings) on 4 vCPUs, summing to 6.6 min.", "r²SCAN single point (20 atoms, 90 k-points, spin-polarised, light settings): 12 s on 16 vCPUs (AMD EPYC).", "r²SCAN single point (20 atoms, 90 k-points, spin-polarised, light settings): 3 s on one H100 GPU.", "r²SCAN relaxation (10 atoms, 192 k-points, 6 steps): 21 s on 4 vCPUs (AMD EPYC 9R45).", "r²SCAN relaxation (10 atoms, 8×8×8 k-mesh, 4 steps): 19 s on 16 vCPUs (Intel Xeon).", "r²SCAN single point with band energies (10 atoms, 240 k-points, bands at 306 k-points): 28 s on 4 vCPUs (AMD EPYC 9R45).", "r²SCAN single point with density of states (10 atoms, 100 k-points, 800-point k-mesh for the density of states): 24 s on 4 vCPUs (Intel Xeon).", "r²SCAN+SOC single point with density of states (10 atoms, 100 k-points, 800-point k-mesh for the density of states): 30 s on 16 vCPUs (AMD EPYC).", "Together these used 48 vCPU-minutes and 3 s of an H100."]}}